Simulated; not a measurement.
{"formula": "RbCrCl3", "space_group": "C2/c", "property": "band gap and magnetic moments under pressure", "method": {"name": "r²SCAN+U+rVV10 (U = 1 eV on Cr), from cells of slightly less and more volume with the shape and atoms relaxed, at 0 K", "program": "dft", "known_error": "In our tests of r²SCAN on nine mostly stiff crystals without moments, the gap's dE/d ln V was on average 1.0 eV from the measured one and its dE/dP 7 meV per GPa, though a soft crystal's error per GPa can be many times that, and those tests say nothing of a magnet's slopes."}, "notes": ["The remaining notes are on the crystal's structure and ground state.", "In our tests on five chlorides and bromides, the gap in r²SCAN with a U was up to 1.5 eV too narrow.", "r²SCAN+U+rVV10 can choose the wrong magnetic order, or give one to a crystal that really has none."], "structure": {"cell": {"a": 12.089, "b": 6.941, "c": 12.392, "beta": 93.18}, "sites": [["Rb", "8f", 0.166, 0.4816, 0.3712], ["Cr", "4a", 0, 0, 0], ["Cr", "4e", 0, 0.9653, 0.25], ["Cl", "8f", 0.0789, 0.2137, 0.1399], ["Cl", "8f", 0.0842, 0.2738, 0.6428], ["Cl", "8f", 0.1674, 0.0145, 0.9073]], "relaxed_in": "r²SCAN+U+rVV10 (U = 1 eV on Cr)", "starting_structure": "a calculated one from the Materials Project"}, "values": {"gap_slope_with_pressure_meV_per_GPa": -98.9, "gap_slope_with_log_volume_eV": 1.95, "least_direct_gap_slope_with_log_volume_eV": 1.65, "log_moment_slope_with_log_volume": 0.1, "hydrostatic_bulk_modulus_GPa": 19.7}, "ground_state": {"method": "r²SCAN+U+rVV10", "program": "dft", "energy_above_hull_meV_per_atom": 0, "band_gap_eV": 1.56, "magnetic_order": "ferrimagnetic"}, "notes_on_the_results": {"notes": ["With 2% less and more volume (steps of 0.02 in ln V), and the shape and atoms relaxed, in the same magnetic order, the pressure changes by +0.42 and −0.37 GPa, which is a bulk modulus of 19.7 GPa. Each 1% of volume changes a by 0.31%, b by 0.32% and c by 0.38%, and the angles too.", "The r²SCAN+U+rVV10 gap changes by −38 meV when squeezed and by +40 meV when stretched, so dE/d ln V is 1.95 eV and dE/dP is −98.9 meV per GPa.", "The least direct gap changes by −32 meV when squeezed and by +34 meV when stretched, so its dE/d ln V is 1.65 eV and its dE/dP is −83.5 meV per GPa.", "The integral of the spin density's size, which is 0.82 μB per atom, changes by −0.21% when squeezed and by +0.20% when stretched, so d ln m/d ln V is 0.10.", "The remaining notes are on the crystal's structure and ground state.", "Its opposed Cr moments are equal, as in an antiferromagnet, and it counts as ferrimagnetic only because no symmetry relates their sites."]}, "run_times": {"this_property": ["r²SCAN+U+rVV10 relaxation in a fixed cell, 9 runs (20 atoms, 81 k-points, spin-polarised): from 19 s (1 step) to 81 s (4 steps) on 16 vCPUs, summing to 6.4 min.", "r²SCAN+U+rVV10 single point with band energies, 3 runs (20 atoms, 81 k-points, bands at 35 k-points, spin-polarised): 25 to 35 s each on 16 vCPUs, summing to 86 s.", "Together these used 2.1 vCPU-hours."]}}